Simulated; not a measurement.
{"formula": "Sc8CTe3S3", "space_group": "R-3m", "property": "electric field gradients and quadrupole couplings", "method": {"name": "r²SCAN", "program": "dft", "known_error": "In our tests on 74 crystals, 83 quadrupole couplings of various elements lay typically 10% from the measured ones, and within 25% four times in five, though small ones can be far off."}, "notes": ["The gradients are for atoms at rest. Vzz is the tensor's principal value of largest size. A coupling is the size of eQVzz/h, for the isotope's tabulated quadrupole moment Q (Stone, IAEA, INDC(NDS)-0833, 2021). A site's number counts its element's sites in the structure's order.", "Spin–orbit coupling is left out, which can move the gradients at and beside Te. In our tests it moved some heavy elements' by next to nothing, and Bi's in Bi₂Se₃ by over half."], "caution": "Some of these results are doubtful; see the notes after them.", "structure": {"cell": {"a": 7.544, "c": 19.859}, "sites": [["Sc", "6c", 0, 0, 0.269], ["Sc", "18h", 0.1478, 0.8522, 0.0619], ["C", "3a", 0, 0, 0], ["Te", "9d", 0.5, 0, 0.5], ["S", "9e", 0.5, 0, 0]], "relaxed_in": "r²SCAN", "starting_structure": "a calculated one from the Alexandria database"}, "values": {"sites": {"Sc1": {"Vzz_1e21_V_per_m2": 0.83, "asymmetry": 0.0, "Vzz_axis": "along c", "isotope": "45Sc", "quadrupole_coupling_size_MHz": 4.41, "highest_NQR_line_MHz": 0.945}, "Sc2": {"Vzz_1e21_V_per_m2": -1.53, "asymmetry": 0.19, "Vzz_axis": "towards a neighbouring C", "isotope": "45Sc", "quadrupole_coupling_size_MHz": 8.15, "highest_NQR_line_MHz": 1.74}, "C": {"Vzz_1e21_V_per_m2": 0.04}, "Te": {"Vzz_1e21_V_per_m2": 9.02, "asymmetry": 0.28}, "S": {"Vzz_1e21_V_per_m2": -1.34, "asymmetry": 0.97, "isotope": "33S", "quadrupole_coupling_size_MHz": 2.25, "highest_NQR_line_MHz": 1.29}}}, "ground_state": {"method": "r²SCAN", "program": "dft", "energy_above_hull_meV_per_atom": 84, "magnetic_order": "none"}, "notes_on_the_results": {"notes": ["At C, Te and S, a coarser mesh of k-points may change the gradient by up to a quarter, or by 0.04 × 10²¹ V/m² where it is small.", "At C the asymmetry comes out as 0.00. Only Vzz is given as a value, and it shows only that the gradient is near zero, since in a metal so small a one may be mostly the k-mesh's noise.", "Where the asymmetry is near 1, Vzz's sign and axis say little."]}, "run_times": {"this_property": ["r²SCAN single point with electric field gradients, 2 runs (15 atoms): 12 s (320 k-points) and 23 s (9×9×9 k-mesh) on 16 vCPUs (Intel Xeon)."]}}